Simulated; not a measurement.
{"formula": "NaMn2Cl6", "space_group": "C2/m", "property": "magnetic ground state among collinear orders", "method": {"name": "r²SCAN+U (U = 1.7 eV on Mn)", "program": "dft", "known_error": "On oxides and halides with a U in our tests, it told rightly whether a magnet has a net moment or is an antiferromagnet in 158 of 184, missed measured ordered moments by 0.3 μB on average, and gave an order to 10 of 11 that really have none. Its competing phases and elements may have used any of our builds. Put on one zero, their energies agreed within 0.13 meV per atom in nine of ten, but about one magnetic run in fifty ended in another state."}, "notes": ["The moments are spins alone, and a site's is that within a sphere whose radius is about 0.4 of its atom's shortest bond.", "A label such as Cl1 counts that element's sites, in the structure's order.", "In our tests on five chlorides and bromides, the gap in r²SCAN with a U was up to 1.5 eV too narrow."], "caution": "Some of these results are doubtful; see the notes after them.", "values": {"magnetic_order": "ferromagnetic", "kind_of_order_is_decided_in_this_method": true, "net_moment_μB_per_formula_unit": 9.0, "magnetisation_T": 0.49, "site_moments_μB": {"Mn": 4.17, "Cl1": -0.05}, "list_of_orders_from_another_structure_or_filling": [{"order": "parallel spins", "energy_meV_per_magnetic_atom": 0}, {"order": "spins opposed in none of the Mn–Mn pairs at 3.67 Å, all at 6.13 Å and none at 7.35 Å", "energy_meV_per_magnetic_atom": 1.8}, {"order": "spins opposed in 1/3 of the Mn–Mn pairs at 3.67 Å, all at 6.13 Å and all at 7.35 Å", "energy_meV_per_magnetic_atom": 29}, {"order": "spins opposed in 1/3 of the Mn–Mn pairs at 3.67 Å, none at 6.13 Å and all at 7.35 Å", "energy_meV_per_magnetic_atom": 30}, {"order": "spins opposed in all of the Mn–Mn pairs at 3.67 Å, none at 6.13 Å and all at 7.35 Å", "energy_meV_per_magnetic_atom": 73}]}, "structure": {"cell": {"a": 6.557, "b": 10.718, "c": 6.13, "beta": 92.51}, "sites": [["Na", "2a", 0, 0, 0], ["Mn", "4h", 0, 0.3273, 0.5], ["Cl", "4i", 0.3654, 0, 0.2759], ["Cl", "8j", 0.1773, 0.1803, 0.7301]], "relaxed_in": "r²SCAN+U (U = 1.7 eV on Mn)", "starting_structure": "a calculated one from the Alexandria database"}, "ground_state": {"method": "r²SCAN+U", "program": "dft", "energy_above_hull_meV_per_atom": 5}, "notes_on_the_results": {"notes": ["By their coarse meshes of k-points, the list's energies can be several meV off.", "The runs in the list of orders had another structure, spin state or filling of the orbitals than the ground state, so their energies don't measure the coupling of its spins.", "The crystal's relaxation began in space group P-31m with 9 atoms in the primitive cell, and didn't keep that symmetry.", "This is the lowest state found from 13 collinear starts. The list's distances and energies, per Mn, are from rougher runs with fewer k-points, on the structure to which parallel spins first relaxed. With the two compared states relaxed and with the full k-points, the best other state (spins opposed in 2/3 of the pairs at 3.67 Å, all at 6.13 Å and none at 7.35 Å) lies 3.8 meV per Mn higher. The list leaves out further states, from +31 up.", "Parallel spins gain 35 meV per Mn on leaving the crystal's symmetry, under which the electrons share a degenerate level's orbitals equally. That comes from filling some of those orbitals rather than others, together with the distortion, and mostly from the filling if the atoms hardly move.", "Another order, which lay 1.8 meV per Mn above parallel spins in the rougher runs, has no final run on this state's structure. So their lead may be smaller.", "The electrons with a U may settle in several states, and this is the lowest that a search found in this cell."]}}